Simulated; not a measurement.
{"formula": "K3YbV2O8", "space_group": "P-3m1", "property": "magnetic ground state among collinear orders", "method": {"name": "r²SCAN", "program": "dft", "known_error": "On compounds of Ce, Yb and the actinides in our tests, it told rightly whether a magnet has a net moment or is an antiferromagnet in 29 of 41, and gave moments to 30 of 43 that have no magnetic order."}, "notes": ["The moments are spins alone, and a site's is that within a sphere whose radius is about 0.4 of its atom's shortest bond.", "r²SCAN binds trivalent Yb too weakly, by about 0.6 eV for each Yb atom beyond its usual error, and divalent YbCl₂ by 0.4, in our tests against measurement. It also puts Yb's filled 4f levels too high, which narrows the gap of a compound of divalent Yb or closes it.", "Beside the open 4f shell of trivalent Ce, Eu or Yb, the gap in r²SCAN usually opens at the 4f levels, and was 4 to 8 times too narrow in our tests on five oxides.", "With spin–orbit coupling a gap in r²SCAN is usually too narrow, so it needn't be nearer the real one than the gap without."], "caution": "Some of these results are doubtful; see the notes after them.", "structure": {"cell": {"a": 5.884, "c": 7.486}, "sites": [["K", "1a", 0, 0, 0], ["K", "2d", "1/3", "2/3", 0.3182], ["Yb", "1b", 0, 0, 0.5], ["V", "2d", "1/3", "2/3", 0.7575], ["O", "2d", "1/3", "2/3", 0.9772], ["O", "6i", 0.1741, 0.8259, 0.6755]], "relaxed_in": "r²SCAN", "starting_structure": "a calculated one from the Materials Project"}, "values": {"magnetic_order": "ferromagnetic", "kind_of_order_is_decided_in_this_method": false, "net_moment_μB_per_formula_unit": 1.0, "magnetisation_T": 0.052, "site_moments_μB": {"Yb": 0.94}, "with_spin_orbit": {"sizes_of_spin_moments_μB": {"Yb": 0.86}, "net_spin_moment_μB_per_formula_unit": 0.91}, "without_it_on_the_same_k_points": {"sizes_of_spin_moments_μB": {"Yb": 0.93}, "net_spin_moment_μB_per_formula_unit": 1.0}, "list_of_orders": [{"order": "spins opposed in 2/3 of the Yb–Yb pairs at 5.88 Å and none at 7.49 Å", "energy_meV_per_magnetic_atom": -301}, {"order": "spins opposed in 2/3 of the Yb–Yb pairs at 5.88 Å and all at 7.49 Å", "energy_meV_per_magnetic_atom": -301}, {"order": "parallel spins", "energy_meV_per_magnetic_atom": 0}, {"order": "spins opposed in none of the Yb–Yb pairs at 5.88 Å and all at 7.49 Å", "energy_meV_per_magnetic_atom": 313}]}, "ground_state": {"method": "r²SCAN", "program": "dft", "energy_above_hull_meV_per_atom": 0}, "notes_on_the_results": {"notes": ["The values with spin–orbit coupling rest on a further run, with no atom moved and the spins started along c. All the others leave it out. ", "By their coarse meshes of k-points, the list's energies can be several meV off.", "The magnetic order is undecided, since the runs disagree on how the lowest states rank. One of them has opposed spins and no net moment, and the values are for another.", "This is the lowest state, but for one that is told of below, found from five collinear starts. The list's distances and energies, per Yb, are from rougher runs with fewer k-points, on the structure relaxed from parallel spins. With the two compared states relaxed and with the full k-points, the lowest of them no longer lies lower. The list leaves out the state without moments, which lies at +413. In the list, the state at +313 is a metal.", "The rougher runs and the final ones disagree by far more than their k-points explain, so they probably reached different fillings of the orbitals. So the differences from parallel spins in the list aren't couplings of the spins, and the order is in doubt.", "An earlier run with moments ended about 22 meV per atom below the ground state that is given, in a state of the electrons that the final runs didn't find again. So the crystal's energy is probably too high by about that, and the differences between its magnetic orders are in doubt."]}}